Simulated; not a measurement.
{"material": "amorphous SiO₂/largely crystalline HfO₂ with an oxide layer of 75% Ga and 25% Be", "family": "dipole layers between amorphous silica and largely crystalline hafnia", "design": {"dopant": "Be", "codopant": "Ga", "share": 75}, "added_cations_1e14_per_cm2": {"Be": 1.81, "Ga": 5.44}, "method": "Learned potentials made this structure. NEP89 quenched the two films, and PET-MAD relaxed them, and then, with every mass set to 25 u, melted the middle of the stack at 5000 K, held it at 3200 K for 4.5 ps, cooled it to 1400 K in 9 ps and then to 100 K, and relaxed it. r²SCAN at 500 eV (PAW, Γ point, dipole correction) then relaxed it for up to 12 steps, towards 0.12 eV/Å. Atoms tagged 0 stayed where the potentials put them, and those tagged 2 moved as one body. The undoped stacks' and crystalline oxides' values were calculated beforehand in the DFT code, with the same PAW files. A threshold shift is the vacuum step of a blank, which is the same stack with a layer of HfO₂, less this stack's.", "check_against_measurements": "This method missed its check: for six elements, differences between mean shifts were 0.32 V off, where 0.25 was allowed and predicting no change gives 0.44. That supports a large change's direction, and not its size. The other quantities are unchecked. No measured shift was compared for Be. No measured shift was compared for Ga.", "limits": "There is no silicon channel, gate metal or fixed charge, and the layer was put at the interface by hand. The potentials have no explicit long-range electrostatics. PET-MAD's energies favour large dipoles more than r²SCAN's do, so it probably exaggerates differences between layers. The slab's free faces can set its gap. The melt's height is fixed by an assumed volume for each oxide, which the added thickness mostly repeats.", "note": "This is one small glass. Its step scatters from glass to glass by 0.6 to 1.2 V, depending on the layer, so only the mean of many is a prediction. A state's shares are as the DFT code divides it among the atoms, and another division would give other shares.", "zero_of_the_shifts": "The blank only adds HfO₂ to HfO₂, which should shift nothing, yet its vacuum step lies 0.26 ± 0.05 V from that of the stack with no layer, for an unknown cause. So the zero of these shifts is unsure by about that much, and those from the blank were mostly more negative than the measured ones.", "threshold_shift_of_all_cells_V": {"mean": 0.163, "standard_error": 0.08, "cells": 128, "mean_from_the_stack_with_no_layer": 0.428}, "r2SCAN": {"vacuum_step_hafnia_less_silica_eV": -3.274, "slab_gap_eV": 3.018, "highest_filled_state_shares": {"O": 0.95, "Si": 0.03, "Hf": 0.0, "Ga": 0.02, "Be": 0.0}, "lowest_empty_state_shares": {"O": 0.39, "Si": 0.0, "Hf": 0.61, "Ga": 0.0, "Be": 0.0}, "threshold_shift_V": 2.323, "largest_force_left_eV_per_angstrom": 0.063, "dopants": {"Be": {"effective_coordination_number": 3.22, "oxygen_bond_angstrom": 1.586, "share_of_its_oxygens_on_Si": 0.43, "share_of_its_oxygens_on_Hf": 0.57}, "Ga": {"effective_coordination_number": 3.84, "oxygen_bond_angstrom": 1.832, "share_of_its_oxygens_on_Si": 0.64, "share_of_its_oxygens_on_Hf": 0.41}}, "Si_O_Si_bridges": 38, "oxygens_on_one_Si": 20, "O_O_bonds": 0}, "structure_from_the_learned_potentials": {"cell_angstrom": [10.5, 10.5, 28.0], "elements": "O O O O Si O O Si O O O Si O O Si O O Si O O O O O O O O O O Si O Si O Si O O Si O Si O O O O Si O Si O O Si O O Si Si Si O O Si O O O O O Si Si O Si Si O Si Si Si O O O O O O O O O O Hf Hf Hf Hf Hf O Hf O O Hf Hf O O O O O O O O Hf O O O Hf Hf O Hf O O Hf Hf O Hf O O Hf O O O O O O Hf O O Hf Hf Hf O O Hf Hf Hf O Hf O O O O O O O O O O Ga Ga O Be Ga Be O O O O O O Ga O Ga O O Ga", "tags": "0100001010110000100011001011011001110111011010101010100011111110001101102121212122212111221212222211221212211112222121111221121121112222111112211111111111111111111", "positions_angstrom": [[1.927, 1.31, 7.48], [2.699, 2.776, 18.73], [3.949, 4.829, 5.708], [0.362, 1.265, 5.359], [1.901, 1.433, 5.847], [4.692, 8.739, 5.224], [7.018, 6.34, 12.188], [2.369, 4.428, 5.838], [5.261, 4.251, 12.17], [0.579, 6.617, 7.282], [1.164, 9.647, 11.981], [6.677, 4.878, 11.553], [9.398, 4.539, 7.059], [5.057, 4.369, 7.909], [8.849, 8.543, 5.904], [2.846, 0.21, 5.332], [2.291, 8.963, 15.736], [0.757, 1.27, 8.596], [10.086, 7.746, 5.183], [2.122, 8.178, 5.703], [9.02, 0.911, 11.307], [0.072, 3.675, 11.729], [7.41, 8.107, 5.271], [7.438, 3.297, 8.285], [5.42, 2.627, 9.817], [5.612, 6.641, 6.518], [4.848, 8.054, 9.528], [2.337, 8.212, 10.168], [5.364, 5.053, 6.478], [2.391, 4.247, 10.522], [5.154, 1.164, 10.4], [6.166, 9.104, 7.342], [8.04, 3.655, 6.808], [3.8, 1.354, 11.284], [0.142, 5.066, 9.395], [8.813, 8.42, 9.105], [9.86, 1.13, 7.791], [2.278, 7.302, 15.52], [5.054, 1.702, 14.33], [0.648, 2.58, 9.46], [2.357, 2.89, 5.285], [7.98, 9.769, 9.493], [8.148, 7.438, 11.751], [6.804, 4.389, 5.997], [4.306, 5.249, 15.78], [1.598, 4.3, 7.294], [9.437, 7.166, 12.724], [5.981, 8.136, 6.035], [6.412, 0.642, 11.277], [1.528, 5.65, 5.084], [10.064, 2.102, 14.926], [9.491, 1.085, 6.204], [6.088, 3.822, 9.012], [8.904, 10.156, 5.752], [3.611, 9.394, 7.53], [0.962, 7.053, 5.765], [7.723, 3.729, 11.76], [10.309, 8.544, 9.72], [8.273, 7.243, 10.111], [1.272, 0.11, 9.596], [6.354, 5.079, 9.981], [7.826, 10.379, 11.029], [3.82, 7.907, 10.812], [8.875, 8.168, 7.478], [4.966, 9.235, 8.421], [0.256, 5.11, 7.797], [3.876, 6.514, 11.553], [0.836, 3.912, 10.353], [3.306, 9.262, 5.931], [1.096, 9.206, 10.342], [5.031, 0.156, 9.161], [8.444, 2.309, 5.984], [2.549, 6.665, 22.854], [2.703, 0.31, 19.342], [2.544, 1.416, 22.857], [10.351, 0.443, 15.053], [6.046, 9.105, 22.913], [0.41, 8.639, 17.986], [4.294, 1.455, 20.903], [6.003, 0.282, 19.14], [9.547, 5.294, 21.383], [4.297, 2.708, 22.487], [0.798, 7.957, 22.485], [9.341, 4.337, 17.088], [7.795, 7.958, 22.484], [4.244, 8.606, 17.567], [0.944, 6.87, 18.757], [9.601, 5.942, 19.018], [7.796, 1.458, 20.902], [0.797, 2.707, 22.486], [0.559, 1.986, 18.807], [2.547, 9.106, 22.916], [2.593, 5.536, 19.179], [0.798, 4.179, 21.097], [0.793, 1.457, 20.901], [2.547, 3.857, 22.914], [9.545, 6.662, 22.855], [7.794, 6.708, 20.9], [2.532, 8.061, 19.243], [2.384, 9.567, 17.846], [6.045, 6.664, 22.855], [9.547, 3.853, 22.908], [6.098, 7.948, 19.02], [2.549, 0.044, 21.388], [0.884, 9.488, 14.069], [6.046, 1.415, 22.857], [6.046, 5.294, 21.384], [0.97, 2.851, 14.872], [9.19, 2.979, 18.884], [7.676, 6.677, 18.76], [6.294, 9.371, 17.513], [7.796, 9.431, 21.097], [6.047, 0.044, 21.387], [9.547, 9.102, 22.908], [6.047, 3.856, 22.912], [7.771, 1.593, 18.78], [4.294, 6.705, 20.898], [1.284, 7.309, 14.22], [4.688, 5.445, 17.367], [0.843, 0.579, 17.429], [9.027, 2.311, 13.774], [4.296, 4.179, 21.097], [4.296, 7.956, 22.485], [7.477, 5.067, 17.518], [2.628, 0.106, 13.89], [7.797, 2.708, 22.485], [9.62, 9.828, 16.92], [4.328, 1.644, 18.783], [4.297, 9.429, 21.098], [5.792, 9.529, 15.601], [4.299, 0.174, 15.144], [4.303, 6.989, 18.821], [9.548, 0.044, 21.385], [0.8, 9.43, 21.098], [2.547, 5.294, 21.384], [7.796, 4.18, 21.096], [5.972, 2.874, 18.399], [5.984, 5.486, 19.362], [9.274, 2.531, 16.309], [8.103, 8.293, 17.536], [3.124, 3.961, 13.474], [9.547, 1.412, 22.858], [0.796, 6.705, 20.9], [9.864, 8.606, 15.276], [5.507, 4.568, 15.019], [3.018, 10.481, 12.083], [4.928, 3.376, 13.75], [7.805, 0.333, 17.191], [6.074, 4.49, 18.111], [3.444, 4.807, 11.817], [2.189, 3.634, 14.647], [9.49, 0.43, 19.215], [0.683, 3.917, 17.829], [1.764, 6.564, 16.878], [9.671, 5.586, 15.644], [3.007, 4.198, 15.974], [7.816, 9.026, 11.977], [9.113, 2.619, 12.004], [4.104, 9.062, 11.915], [9.863, 6.882, 14.447], [3.883, 0.68, 17.035], [3.721, 6.651, 15.179], [2.452, 4.318, 17.745]]}, "structure_after_r2SCAN": {"cell_angstrom": [10.5, 10.5, 28.0], "elements": "O O O O Si O O Si O O O Si O O Si O O Si O O O O O O O O O O Si O Si O Si O O Si O Si O O O O Si O Si O O Si O O Si Si Si O O Si O O O O O Si Si O Si Si O Si Si Si O O O O O O O O O O Hf Hf Hf Hf Hf O Hf O O Hf Hf O O O O O O O O Hf O O O Hf Hf O Hf O O Hf Hf O Hf O O Hf O O O O O O Hf O O Hf Hf Hf O O Hf Hf Hf O Hf O O O O O O O O O O Ga Ga O Be Ga Be O O O O O O Ga O Ga O O Ga", "tags": "0100001010110000100011001011011001110111011010101010100011111110001101102121212122212111221212222211221212211112222121111221121121112222111112211111111111111111111", "positions_angstrom": [[1.927, 1.31, 7.48], [2.747, 2.834, 18.652], [3.949, 4.829, 5.708], [0.362, 1.265, 5.359], [1.901, 1.433, 5.847], [4.692, 8.739, 5.224], [7.045, 6.38, 12.179], [2.369, 4.428, 5.838], [5.315, 4.274, 12.129], [0.579, 6.617, 7.282], [1.177, 9.632, 11.958], [6.738, 4.909, 11.541], [9.398, 4.539, 7.059], [5.057, 4.369, 7.909], [8.849, 8.543, 5.904], [2.846, 0.21, 5.332], [2.327, 8.941, 15.717], [0.757, 1.27, 8.596], [10.086, 7.746, 5.183], [2.122, 8.178, 5.703], [9.066, 0.937, 11.325], [0.137, 3.689, 11.74], [7.41, 8.107, 5.271], [7.438, 3.297, 8.285], [5.419, 2.649, 9.817], [5.612, 6.641, 6.518], [4.862, 8.037, 9.511], [2.35, 8.207, 10.146], [5.364, 5.053, 6.478], [2.433, 4.203, 10.482], [5.181, 1.183, 10.4], [6.166, 9.104, 7.342], [8.04, 3.655, 6.808], [3.854, 1.368, 11.327], [0.16, 5.068, 9.4], [8.819, 8.45, 9.086], [9.86, 1.13, 7.791], [2.327, 7.292, 15.472], [5.12, 1.733, 14.328], [0.628, 2.572, 9.471], [2.357, 2.89, 5.285], [8.023, 9.816, 9.488], [8.156, 7.484, 11.721], [6.804, 4.389, 5.997], [4.38, 5.27, 15.722], [1.598, 4.3, 7.294], [9.476, 7.224, 12.666], [5.981, 8.136, 6.035], [6.46, 0.695, 11.264], [1.528, 5.65, 5.084], [10.185, 2.082, 14.912], [9.491, 1.085, 6.204], [6.098, 3.831, 9.003], [8.904, 10.156, 5.752], [3.611, 9.394, 7.53], [0.962, 7.053, 5.765], [7.786, 3.784, 11.851], [10.321, 8.536, 9.696], [8.259, 7.284, 10.09], [1.288, 0.114, 9.601], [6.427, 5.078, 9.969], [7.866, 10.42, 11.018], [3.833, 7.89, 10.783], [8.875, 8.168, 7.478], [4.966, 9.235, 8.421], [0.256, 5.11, 7.797], [3.877, 6.5, 11.528], [0.867, 3.909, 10.336], [3.306, 9.262, 5.931], [1.108, 9.197, 10.309], [5.027, 0.142, 9.195], [8.444, 2.309, 5.984], [2.607, 6.766, 22.796], [2.776, 0.369, 19.287], [2.603, 1.517, 22.799], [10.421, 0.416, 15.025], [6.104, 9.206, 22.854], [0.462, 8.659, 17.914], [4.352, 1.556, 20.844], [6.061, 0.359, 19.094], [9.605, 5.395, 21.324], [4.355, 2.81, 22.428], [0.856, 8.058, 22.426], [9.396, 4.361, 17.022], [7.854, 8.059, 22.426], [4.305, 8.656, 17.524], [0.995, 6.913, 18.696], [9.649, 6.01, 18.998], [7.854, 1.559, 20.844], [0.855, 2.808, 22.427], [0.608, 2.048, 18.726], [2.605, 9.207, 22.858], [2.661, 5.592, 19.137], [0.856, 4.28, 21.038], [0.851, 1.558, 20.842], [2.605, 3.958, 22.856], [9.603, 6.763, 22.796], [7.852, 6.809, 20.841], [2.577, 8.108, 19.174], [2.437, 9.615, 17.793], [6.103, 6.766, 22.796], [9.605, 3.954, 22.849], [6.162, 8.004, 18.959], [2.607, 0.145, 21.329], [0.941, 9.462, 14.013], [6.104, 1.517, 22.799], [6.104, 5.395, 21.325], [1.112, 2.784, 14.871], [9.234, 3.048, 18.845], [7.735, 6.731, 18.688], [6.361, 9.427, 17.457], [7.854, 9.532, 21.038], [6.105, 0.146, 21.328], [9.605, 9.203, 22.85], [6.105, 3.957, 22.853], [7.828, 1.657, 18.715], [4.352, 6.807, 20.839], [1.332, 7.295, 14.173], [4.764, 5.507, 17.306], [0.904, 0.611, 17.391], [9.127, 2.335, 13.792], [4.354, 4.28, 21.039], [4.354, 8.057, 22.426], [7.541, 5.116, 17.461], [2.681, 0.068, 13.858], [7.855, 2.81, 22.427], [9.673, 9.836, 16.834], [4.377, 1.701, 18.7], [4.355, 9.53, 21.04], [5.865, 9.564, 15.562], [4.363, 0.188, 15.078], [4.364, 7.051, 18.757], [9.606, 0.145, 21.326], [0.858, 9.531, 21.04], [2.605, 5.395, 21.326], [7.854, 4.282, 21.037], [6.022, 2.94, 18.33], [6.045, 5.547, 19.308], [9.437, 2.512, 16.328], [8.16, 8.331, 17.467], [3.199, 3.946, 13.435], [9.605, 1.513, 22.799], [0.854, 6.806, 20.842], [9.907, 8.579, 15.234], [5.584, 4.581, 14.978], [3.038, 10.468, 12.03], [5.013, 3.394, 13.695], [7.876, 0.371, 17.151], [6.132, 4.554, 18.047], [3.489, 4.78, 11.759], [2.298, 3.612, 14.614], [9.545, 0.504, 19.185], [0.73, 4.014, 17.808], [1.828, 6.542, 16.832], [9.742, 5.56, 15.554], [3.092, 4.212, 15.935], [7.827, 9.068, 11.968], [9.17, 2.645, 12.01], [4.112, 9.044, 11.893], [9.904, 6.873, 14.368], [3.939, 0.712, 16.97], [3.774, 6.661, 15.117], [2.499, 4.395, 17.681]]}, "run_times": ["melt and quench of 2 cells with the learned potential PET-MAD, 64 runs (163 atoms): 2,956 to 6,486 s each on 4 vCPUs (AMD EPYC).", "r²SCAN relaxation, 128 runs (163 atoms): 114 to 1,093 s each on 16 vCPUs (AMD EPYC, Intel Xeon).", "HSE06 single point, 4 runs (163 atoms): 380 to 1,127 s each on 16 vCPUs (AMD EPYC, Intel Xeon)."]}